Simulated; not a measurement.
{"formula": "Bi6IrO12", "space_group": "R-3", "property": "surface energy and band edges", "of": {"face": "(1 1 -2 0)", "termination": "Bi, with O at 0.36 Å and BiO at 0.71 Å beneath it as cut"}, "method": {"name": "r²SCAN on a slab, with HSE06 for the band edges that are marked so", "program": "dft", "known_error": "Magnets with a gap are untested, and on ten faces of other crystals ionisation energies were on average 0.8 eV too low in r²SCAN and 0.4 eV off in HSE06, and up to 1.7 and 1.1 too low."}, "notes": ["The slab was started in the crystal's magnetic order, and no other was tried at the face.", "The moments are sizes, for each element's outermost atoms, however deep those lie. Each is within a sphere whose radius is about 0.4 of its atom's shortest bond, so a change in that bond at the face changes the value by that alone.", "The slab's atoms weren't shaken in DFT, so any distortion that orders the orbitals at the face may have been missed. In our tests with a U on six faces whose ions have a choice of orbitals, shaking lowered two surface energies, by 12 and 23%.", "The slab is bare and stoichiometric. A learned potential (PET-OMat) chose its cut and starting positions, from which r²SCAN relaxed it, with its middle held. A reconstruction may have been missed.", "The remaining notes are on the crystal's structure and ground state.", "With spin–orbit coupling a gap in r²SCAN is usually too narrow, so it needn't be nearer the real one than the gap without.", "The magnetic orders were compared without spin–orbit coupling, which is strong on Ir, and can change which is lowest.", "r²SCAN can choose the wrong magnetic order, or give one to a crystal that really has none."], "caution": "The crystal's structure or ground state is in some doubt; see the notes after the results.", "structure": {"cell": {"a": 10.344, "c": 9.329}, "sites": [["Bi", "18f", 0.0484, 0.2416, 0.6583], ["Ir", "3a", 0, 0, 0], ["O", "18f", 0.0399, 0.2027, 0.3888], ["O", "18f", 0.0452, 0.1748, 0.8856]], "relaxed_in": "r²SCAN", "starting_structure": "a calculated one from the Alexandria database", "slab": {"atoms": 152, "thickness_A": 20.7, "surface_cell": {"a": 8.62, "b": 13.47, "gamma": 106.3}}}, "values": {"surface_energy_J_per_m2": 0.3, "ionisation_energy_eV": 4.57, "electron_affinity_eV": 3.94, "ionisation_energy_hse06_eV": 5.17, "electron_affinity_hse06_eV": 3.69, "gap_at_face_eV": 0.63, "tensile_surface_stress_averaged_over_directions_N_per_m": 0.4, "outer_atoms_move_out_from_slab_middle_A": {"Bi": -0.16}, "moment_within_spheres_of_topmost_atoms_μB": {"Ir": 1.01}, "their_moment_within_spheres_in_the_crystal_μB": {"Ir": 1.01}}, "ground_state": {"method": "r²SCAN", "program": "dft", "energy_above_hull_meV_per_atom": 17, "magnetic_order": "antiferromagnetic"}, "notes_on_the_results": {"notes": ["The cut breaks 7.2 Bi–O (2.64 Å) bonds per nm², besides 14.4 Bi–O (2.78 to 2.85 Å) contacts, for the two new faces together.", "The values leave out spin–orbit coupling, which takes the crystal's gap from 0.63 to 0.50 eV, and can move both band edges.", "The remaining notes are on the crystal's structure and ground state.", "The ground state's band edges weren't searched for again with spin–orbit coupling, so its gap with that may be too wide.", "Without a U, the gap in r²SCAN of a compound with moments on an open d shell can be several times too narrow."]}, "run_times": {"this_property": ["The learned potential PET-OMat, first guess at the structure, which DFT may not use (38 atoms): 10 s on 4 vCPUs (AMD EPYC).", "The learned potential PET-OMat, screening and relaxations of candidate slabs, 4 runs: from 79 s (at most 96 atoms, 1 face) to 14 min (at most 200 atoms, 9 faces) on 16 vCPUs, summing to 22 min.", "r²SCAN relaxation in a fixed cell, 7 runs (spin-polarised, cell with vacuum): from 2.4 min (76 atoms, 9 k-points, 8 steps) to 8.1 min (114 atoms, 9 k-points, 7 steps) on 16 vCPUs (AMD EPYC), summing to 32 min.", "r²SCAN single point, 10 runs (spin-polarised): from 16 s (38 atoms, 54 k-points) to 5.1 min (114 atoms, 12 k-points, cell with vacuum) on 16 vCPUs (AMD EPYC), summing to 20 min.", "r²SCAN single point with band energies, 4 runs (spin-polarised): from 10 s (38 atoms, 3×3×3 k-mesh, bands at 1 k-point) to 9.8 min (152 atoms, 12 k-points, bands at 17 k-points, cell with vacuum) on 16 vCPUs (AMD EPYC), summing to 19 min.", "HSE06 single point with band energies (38 atoms, 3×3×3 k-mesh, bands at 3 k-points, spin-polarised): 98 s on 32 vCPUs (AMD EPYC).", "HSE06 single point, 2 runs (4 k-points, spin-polarised, cell with vacuum): 7.6 min (76 atoms) and 15 min (114 atoms) on 16 vCPUs (AMD EPYC).", "Together these used 31 vCPU-hours.", "These runs were for 3 cuts of its faces together."]}}